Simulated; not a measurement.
{"formula": "BaSrPdO4", "space_group": "I4mm", "property": "plasma frequency and Fermi velocity", "method": {"name": "r²SCAN", "program": "The DFT code and BoltzTraP2 26.3.1", "known_error": "In our tests on 28 metals, its plasma frequencies missed the measured ones by 13% in the median and were mostly too high, most of all in the magnets Fe and FeSn, at 1.7 and 2.6 times the measured."}, "notes": ["BoltzTraP2 interpolated the bands from 525 irreducible k-points. The sums over the Fermi surface are at 300 K, without spin–orbit coupling. The plasma frequency is Drude's, unscreened. All electrons are taken to have one mean free path λ, which isn't calculated. Correlations that make electrons heavier are left out."], "structure": {"cell": {"a": 3.997, "c": 12.86}, "sites": [["Ba", "2a", 0, 0, 0], ["Sr", "2a", 0, 0, 0.287], ["Pd", "2a", 0, 0, 0.6434], ["O", "2a", 0, 0, 0.4848], ["O", "2a", 0, 0, 0.8021], ["O", "4b", 0, 0.5, 0.1596]], "relaxed_in": "r²SCAN", "starting_structure": "a calculated one from the Alexandria database"}, "values": {"plasma_frequency_eV": 1.69, "rms_fermi_velocity_1e5_m_per_s": 2.31, "resistivity_times_mean_free_path_1e-16_ohm_m2": 59.9, "lowest_plasma_frequency_eV": 0.2, "highest_plasma_frequency_eV": 2.07, "resistivity_times_mean_free_path_along_best_axis_1e-16_ohm_m2": 40.7, "resistivity_times_mean_free_path_along_worst_axis_1e-16_ohm_m2": null}, "ground_state": {"method": "r²SCAN", "program": "dft", "energy_above_hull_meV_per_atom": 63, "magnetic_order": "none"}, "notes_on_the_results": {"notes": ["The plasma frequency is 2.07 eV in the ab plane and 0.20 along c, with a root mean square of 1.69. On their own k-mesh, these sums have 0.30 states per eV and atom at the Fermi level.", "The resistivity times λ is 40.7 × 10⁻¹⁶ Ω m² in the ab plane and 1000 along c, with a harmonic mean of 59.9. A product of over 999 isn't given as a value, since it is only rough, and the k-mesh's noise can make it far too low."]}, "run_times": {"this_property": ["r²SCAN single point with band energies, 2 runs (7 atoms, 400 k-points): 18 s (bands at 87 k-points) and 39 s (bands at 210 k-points) on 4 vCPUs (Intel Xeon).", "r²SCAN single point with band energies, 3 runs (7 atoms, 400 k-points): from 12 s (bands at 320 k-points) to 14 s (bands at 525 k-points) on 16 vCPUs (Intel Xeon), summing to 39 s.", "BoltzTraP2, band interpolation and Boltzmann transport, 3 runs (7 atoms, 5 bands): from 5 s (87 irreducible k-points) to 7 s (525 irreducible k-points) on 4 vCPUs (AMD EPYC), summing to 18 s.", "Together these used 15 vCPU-minutes."]}}